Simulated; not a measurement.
{"formula": "LuPt2B", "space_group": "P6_222", "property": "plasma frequency and Fermi velocity", "method": {"name": "r²SCAN", "program": "The DFT code and BoltzTraP2 26.3.1", "known_error": "In our tests on 28 metals, its plasma frequencies missed the measured ones by 13% in the median and were mostly too high, most of all in the magnets Fe and FeSn, at 1.7 and 2.6 times the measured."}, "notes": ["BoltzTraP2 interpolated the bands from 252 irreducible k-points. The sums over the Fermi surface are at 300 K, without spin–orbit coupling. The plasma frequency is Drude's, unscreened. All electrons are taken to have one mean free path λ, which isn't calculated. Correlations that make electrons heavier are left out."], "structure": {"cell": {"a": 5.248, "c": 7.929}, "sites": [["Lu", "3c", 0.5, 0, 0], ["Pt", "6i", 0.1521, 0.3042, 0], ["B", "3d", 0.5, 0, 0.5]], "relaxed_in": "r²SCAN", "starting_structure": "a calculated one from the Materials Project"}, "values": {"plasma_frequency_eV": 1.57, "rms_fermi_velocity_1e5_m_per_s": 2.67, "resistivity_times_mean_free_path_1e-16_ohm_m2": 60.3, "lowest_plasma_frequency_eV": 1.41, "highest_plasma_frequency_eV": 1.84, "resistivity_times_mean_free_path_along_best_axis_1e-16_ohm_m2": 51.7, "resistivity_times_mean_free_path_along_worst_axis_1e-16_ohm_m2": 65.8}, "ground_state": {"method": "r²SCAN", "program": "dft", "energy_above_hull_meV_per_atom": 0, "magnetic_order": "none"}, "notes_on_the_results": {"notes": ["The plasma frequency is 1.41 eV in the ab plane and 1.84 along c, with a root mean square of 1.57. On their own k-mesh, these sums have 0.21 states per eV and atom at the Fermi level.", "The resistivity times λ is 65.8 × 10⁻¹⁶ Ω m² in the ab plane and 51.7 along c, with a harmonic mean of 60.3."]}, "run_times": {"this_property": ["r²SCAN single point with band energies (12 atoms, 320 k-points, bands at 48 k-points): 39 s on 4 vCPUs (AMD EPYC).", "r²SCAN single point with band energies, 4 runs (12 atoms, 320 k-points): from 16 s (bands at 105 k-points) to 32 s (bands at 320 k-points) on 16 vCPUs (AMD EPYC), summing to 99 s.", "BoltzTraP2, band interpolation and Boltzmann transport, 3 runs (12 atoms, 6 bands): from 3 s (48 irreducible k-points) to 4 s (105 irreducible k-points) on 4 vCPUs (Intel Xeon), summing to 10 s.", "Together these used 30 vCPU-minutes."]}}